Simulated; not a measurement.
{"formula": "KCoF3", "space_group": "Pm-3m", "property": "the elastic constants, and the bulk, shear and Young's moduli", "method": {"name": "small strains, starting from the crystal as relaxed in r²SCAN+D3", "program": "our DFT code", "run_in": "r²SCAN+D3", "as_run": ["Our DFT code strained the relaxed crystal, in r²SCAN+D3."], "in_general": "The cell is strained slightly along each independent direction, its atoms are relaxed, and the elastic constants are read from the stresses, in the ground state's own method and magnetic order. The moduli are Hill's means for a dense polycrystal at 0 K. They say how a perfect crystal gives at first, and nothing of when it yields or breaks. Our DFT code, VASP or ABINIT gives the forces and stresses, and our own scripts fit the constants to them. Outside our DFT code they also relax the atoms, and they correct VASP's stress for its cutoff."}, "notes": ["Our DFT code strained the relaxed crystal, in r²SCAN+D3."], "values": {"bulk_modulus_in_GPa": null, "shear_modulus_in_GPa": null, "Young's_modulus_in_GPa": null}, "structure": {"cell": {"a": 4.038}, "sites": [["K", "1a", 0, 0, 0], ["Co", "1b", 0.5, 0.5, 0.5], ["F", "3c", 0, 0.5, 0.5]], "relaxed_in": "r²SCAN+D3", "starting_structure": "a measured one from the Crystallography Open Database"}, "notes_on_the_results": {"notes": ["Stiffness: no result. This state's structure is not its own minimum, so it has no elastic constants."]}}